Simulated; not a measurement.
{"formula": "FePtCu2", "space_group": "I4/mmm", "property": "magnetic ground state among collinear orders", "method": {"name": "r²SCAN", "program": "dft", "known_error": "On metals of V to Ni other than oxides and halides in our tests, it told rightly whether a magnet has a net moment or is an antiferromagnet in 82 of 96, made strong magnets' net moments 14% too large on average, and gave moments to 13 of 22 that have no magnetic order. Its competing phases and elements may have used any of our builds. Put on one zero, their energies agreed within 0.13 meV per atom in nine of ten, but about one magnetic run in fifty ended in another state."}, "notes": ["The moments are spins alone, and a site's is that within a sphere whose radius is about 0.4 of its atom's shortest bond.", "The values with spin–orbit coupling rest on a further run, with no atom moved and the spins started along c. All the others leave it out.", "Moments that are too large can reverse the polarisation's sign, as they do in iron.", "r²SCAN puts the magnetic metals Cr, Fe and Co too low in energy beside many of their compounds, so one that has been made can seem unstable, most of all where that element is among its competing phases.", "In our tests r²SCAN made most magnetic metals' net moments too large, a few by over half. A weak moment can be several times too large, and even a large one may not be real."], "caution": "Some of these results are doubtful; see the notes after them.", "values": {"magnetic_order": "ferromagnetic", "kind_of_order_is_decided_in_this_method": true, "net_moment_μB_per_formula_unit": 3.56, "magnetisation_T": 0.81, "site_moments_μB": {"Fe": 3.27, "Pt": 0.28, "Cu": 0.07}, "spin_polarisation_at_fermi_level_percent": -28, "with_spin_orbit": {"sizes_of_spin_moments_μB": {"Fe": 3.26, "Pt": 0.27}, "net_spin_moment_μB_per_formula_unit": 3.54}, "without_it_on_the_same_k_points": {"sizes_of_spin_moments_μB": {"Fe": 3.27, "Pt": 0.27}, "net_spin_moment_μB_per_formula_unit": 3.55}, "list_of_orders": [{"order": "parallel spins", "energy_meV_per_magnetic_atom": 0}, {"order": "spins opposed in 1/4 of the Fe–Fe pairs at 3.66 Å and 1/4 at 4.61 Å", "energy_meV_per_magnetic_atom": 51}, {"order": "spins opposed in half of the Fe–Fe pairs at 3.66 Å and half at 4.61 Å", "energy_meV_per_magnetic_atom": 69}, {"order": "spins opposed in half of the Fe–Fe pairs at 3.66 Å and 1/4 at 4.61 Å", "energy_meV_per_magnetic_atom": 74}, {"order": "spins opposed in all of the Fe–Fe pairs at 3.66 Å and half at 4.61 Å", "energy_meV_per_magnetic_atom": 176}]}, "structure": {"cell": {"a": 3.668, "c": 7.609}, "sites": [["Fe", "2a", 0, 0, 0], ["Pt", "2b", 0, 0, 0.5], ["Cu", "4d", 0, 0.5, 0.25]], "relaxed_in": "r²SCAN", "starting_structure": "a calculated one from the Alexandria database"}, "ground_state": {"method": "r²SCAN", "program": "dft", "energy_above_hull_meV_per_atom": 54}, "notes_on_the_results": {"notes": ["By their coarse meshes of k-points, the list's energies can be several meV off.", "The polarisation is averaged over about 0.1 eV, and is negative since it favours the minority spin.", "This is the lowest state found from eight collinear starts. The list's distances and energies, per Fe, are from rougher runs with fewer k-points, on the structure relaxed from parallel spins. With the two compared states relaxed and with the full k-points, the best other state of short period (spins opposed in half of the pairs at 3.66 Å and half at 4.61 Å) lies 70 meV per Fe higher. An order that turns over less often, as with two layers up and two down, or unevenly, as with one spin in four, lies closer to parallel spins, at +51 meV per Fe in the rougher runs, but isn't counted as the best other state. The list leaves out further states, from +113 up."]}}